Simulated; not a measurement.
{"formula": "Cu8TeS4", "space_group": "Cm", "property": "band gap", "method": {"name": "HSE06, without phonons or spin–orbit coupling, but for the values that name the coupling", "program": "dft", "known_error": "In our tests HSE06 closed several narrow gaps, of up to 0.3 eV, and an optical one of 0.75 eV. A zero can also be false where the real crystal has a lower symmetry."}, "notes": ["The calculation keeps the crystal's symmetry, so it could miss a gap that needs orbitals or charges to order, or atoms to pair."], "caution": "The crystal's structure or ground state is in some doubt; see the notes after the results.", "structure": {"cell": {"a": 15.411, "b": 3.754, "c": 11.093, "beta": 133.35}, "sites": [["Cu", "2a", 0, 0, 0], ["Cu", "2a", -0.0029, 0, 0.6017], ["Cu", "2a", 0.1556, 0, 0.4131], ["Cu", "2a", 0.3844, 0, 0.6342], ["Cu", "2a", 0.3961, 0, 0.0301], ["Cu", "2a", 0.6186, 0, 0.8369], ["Cu", "2a", 0.6149, 0, 0.6094], ["Cu", "2a", 0.7782, 0, 0.4091], ["Te", "2a", 0.3719, 0, 0.3684], ["S", "2a", 0.1961, 0, 0.8194], ["S", "2a", 0.52, 0, 0.9134], ["S", "2a", 0.7367, 0, 0.5663], ["S", "2a", 0.9719, 0, 0.1711]], "relaxed_in": "r²SCAN", "starting_structure": "a calculated one from the Alexandria database"}, "values": {"band_gap_eV": 0.0, "band_gap_with_spin_orbit_eV": 0.0}, "ground_state": {"method": "r²SCAN", "program": "dft", "energy_above_hull_meV_per_atom": 75, "band_gap_eV": 0.0, "band_gap_with_spin_orbit_eV": 0.0, "magnetic_order": "none"}, "notes_on_the_results": {"notes": ["When HSE06 is made self-consistent with spin–orbit coupling, there is still no gap.", "The remaining notes are on the crystal's structure and ground state.", "Started from a learned potential's guess instead, DFT relaxes the crystal into another form, with space group Cm and 16.87 Å³ per atom, which is 9 meV per atom lower.", "Another structure of this formula, one from Alexandria in space group Cm too but with its atoms arranged differently, lies 8 meV per atom below the crystal."]}, "run_times": {"this_property": ["HSE06 single point with band energies (13 atoms, 81 k-points, bands at 13 k-points): 2.1 min on 16 vCPUs (Intel Xeon).", "HSE06 single point (13 atoms, 81 k-points): 81 s on 16 vCPUs (Intel Xeon).", "r²SCAN+SOC single point with band energies (13 atoms, 135 k-points, with a search for the band edges over many further k-points): 96 s on 16 vCPUs (Intel Xeon).", "HSE06+SOC single point with band energies (13 atoms, 81 k-points, bands at 4 k-points): 6.8 min on 32 vCPUs (Intel Xeon).", "Together these used 5.0 vCPU-hours."]}}